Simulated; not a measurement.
{"formula": "Cu2Fe2Ge4O13", "space_group": "P2_1/m", "property": "magnetic ground state among collinear orders", "method": {"name": "r²SCAN+U (U = 2.5 eV on Fe)", "program": "dft", "known_error": "On oxides and halides with a U in our tests, it told rightly whether a magnet has a net moment or is an antiferromagnet in 158 of 184, missed measured ordered moments by 0.3 μB on average, and gave an order to 10 of 11 that really have none. Its competing phases and elements may have used one too. Put on one zero, their energies agreed within 0.13 meV per atom in nine of ten, but about one magnetic run in fifty ended in another state."}, "notes": ["The moments are spins alone, and a site's is that within a sphere whose radius is about 0.4 of its atom's shortest bond.", "A label such as O9 counts that element's sites, in the structure's order.", "r²SCAN binds monovalent Cu in oxides too weakly against divalent Cu and the metal, by about 0.1 eV for each Cu atom in our test against measurement. So it makes Cu₂O unstable against CuO and Cu, though the real one is stable."], "caution": "Some of these results are doubtful; see the notes after them.", "values": {"magnetic_order": "antiferromagnetic", "kind_of_order_is_decided_in_this_method": true, "net_moment_μB_per_formula_unit": 0.0, "site_moments_μB": {"Cu": [0.67, -0.67], "Fe": [3.99, -3.99], "O9": [0.03, -0.03]}, "list_of_orders": [{"order": "the ground state's order (spins opposed in all of the Cu–Cu pairs at 3.02 Å, all of the Cu–Fe pairs at 3.08 Å, all of the Fe–Fe pairs at 3.21 Å and all of the Cu–Cu pairs at 4.89 Å)", "energy_meV_per_magnetic_atom": -32}, {"order": "spins opposed in all of the Cu–Cu pairs at 3.02 Å, all of the Cu–Fe pairs at 3.08 Å, all of the Fe–Fe pairs at 3.21 Å and none of the Cu–Cu pairs at 4.89 Å", "energy_meV_per_magnetic_atom": -30}, {"order": "spins opposed in all of the Cu–Cu pairs at 3.02 Å, all of the Cu–Fe pairs at 3.08 Å, none of the Fe–Fe pairs at 3.21 Å and none of the Cu–Cu pairs at 4.89 Å", "energy_meV_per_magnetic_atom": -28}, {"order": "Cu opposed to Fe (spins opposed in none of the Cu–Cu pairs at 3.02 Å, all of the Cu–Fe pairs at 3.08 Å, none of the Fe–Fe pairs at 3.21 Å and none of the Cu–Cu pairs at 4.89 Å)", "energy_meV_per_magnetic_atom": -10.2}, {"order": "parallel spins", "energy_meV_per_magnetic_atom": 0}]}, "structure": {"cell": {"a": 4.882, "b": 8.542, "c": 12.124, "beta": 96.1}, "sites": [["Cu", "4f", 0.0434, 0.0032, 0.1259], ["Fe", "4f", 0.0474, 0.5617, 0.3759], ["Ge", "2e", 0.3939, 0.25, 0.4882], ["Ge", "2e", 0.5078, 0.25, 0.7608], ["Ge", "2e", 0.598, 0.25, 0.0053], ["Ge", "2e", 0.6655, 0.25, 0.2524], ["O", "2e", 0.2072, 0.25, 0.6684], ["O", "2e", 0.3569, 0.25, 0.8878], ["O", "2e", 0.4305, 0.25, 0.347], ["O", "2e", 0.4376, 0.25, 0.1278], ["O", "2e", 0.7193, 0.25, 0.5651], ["O", "4f", 0.1317, 0.5797, 0.743], ["O", "4f", 0.2005, 0.5815, 0.997], ["O", "4f", 0.2081, 0.0748, 0.4966], ["O", "4f", 0.2839, 0.5836, 0.2471]], "relaxed_in": "r²SCAN+U (U = 2.5 eV on Fe)", "starting_structure": "a measured one from the Crystallography Open Database"}, "measured": ["The measured magnetic order is antiferromagnetic, doubling the 4.87 Å axis, at 1.5 K, by neutron diffraction, on a single crystal (Masuda et al., arXiv:cond-mat/0404468, 2004).", "The measured ordered moment of its Cu atoms is 0.38 μB, at 1.5 K, by neutron diffraction, on a single crystal (Masuda et al., arXiv:cond-mat/0404468, 2004).", "The measured ordered moment of its Fe atoms is 3.62 μB, at 1.5 K, by neutron diffraction, on a single crystal (Masuda et al., arXiv:cond-mat/0404468, 2004).", "A real order can be non-collinear, or repeat over a longer distance than any of the few arrangements that are calculated.", "An ordered moment that is measured by neutrons includes the orbital part, and in an antiferromagnet is lowered by zero-point fluctuations of the spins, while a calculated one is the spin within a sphere."], "ground_state": {"method": "r²SCAN+U", "program": "dft", "energy_above_hull_meV_per_atom": 35}, "notes_on_the_results": {"notes": ["By their coarse meshes of k-points, the list's energies can be several meV off.", "Spins are opposed in all of the Cu–Cu pairs at 3.04 Å and in all of the Cu–Fe pairs at 3.08 Å.", "This is the lowest state found from 35 collinear starts. The list's distances and energies, per Cu or Fe atom, are from rougher runs with fewer k-points, on the structure relaxed from parallel spins. With the two compared states relaxed and with the full k-points, this state lies 34 meV per Cu or Fe atom below parallel spins. The list leaves out further states, from −27 up.", "The crystal has moments on Cu, which has no U, and in our tests on such compounds the gap in r²SCAN+U was typically a third of HSE06's."]}}